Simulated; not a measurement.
{"formula": "CaPdAl", "space_group": "Pbcm", "property": "optical response and colour of a metal", "method": {"name": "r²SCAN", "program": "dft", "known_error": "In our tests on 21 metals, its reflectance near 633 nm missed the measured one by 4 percentage points in the median, but by 19 to 28 in copper, TiN and AuAl₂, and in an earlier test by 38 in VN."}, "notes": ["The spectrum is that of independent particles, without local fields or spin–orbit coupling. The free electrons' damping isn't calculated, but taken as 0.1 eV. The transitions between bands are smeared by 0.1 eV, and their lifetimes, which would smooth peaks and dips, are left out.", "A reflectance is a flat surface's at normal incidence, and the colour is that of its mirror reflection in daylight. They and ε are means over polarisations. The film is free-standing and has that mean ε, and the sunlight is AM1.5G. The sphere is far smaller than the wavelength, and a value for a range is a mean over photon energy.", "The lowest plasmon is taken as the first energy at which ε₁ rises through zero with an ε₂ under 2, or under 5 if that zero is sharp. The strongest peak of energy loss can lie far higher. Over 8 eV ε₁ often grazes zero, so the plasmon can be many eV wide, and another zero could have counted. Its energy hasn't been tested against measurement."], "values": {"unscreened_plasma_energy_of_free_electrons_eV": 3.81, "least_unscreened_plasma_energy_over_polarisations_eV": 2.41, "polarisation_of_plasmon_and_onset": "along b", "lowest_plasmon_eV": 11.66, "interband_onset_eV": null, "reflectance_percent": {"450 nm": 56, "550 nm": 58, "633 nm": 60, "650 nm": 61}, "permittivity_at_633_nm": {"ε1": -6.3, "ε2": 14}, "interband_ε2": {"0.5 eV": 63, "0.75 eV": 43, "1 eV": 33, "1.25 eV": 24, "1.5 eV": 20, "2 eV": 13, "3 eV": 6.4, "5 eV": 5.2}, "plasmonic_quality_−ε1/ε2_at_633_nm": 0.47, "colour_CIELAB": {"L*": 81, "a*": -1, "b*": 2, "C*": 3}, "sunlight_absorbed_by_an_opaque_piece_percent": 38, "daylight_through_a_10_nm_film_percent": 32, "width_of_hyperbolic_range_eV": 0.0, "absorption_of_a_small_sphere_in_water_um2_per_um3": {"400 to 700 nm": 27, "700 to 1350 nm": 5.2}, "mean_interband_ε2_from_800_to_2500_nm": 34}, "structure": {"cell": {"a": 5.707, "b": 7.858, "c": 5.578}, "sites": [["Ca", "4d", 0.1371, 0.0993, 0.25], ["Pd", "4d", 0.3729, 0.476, 0.25], ["Al", "4c", 0.6045, 0.25, 0]], "relaxed_in": "r²SCAN", "starting_structure": "a calculated one from the Materials Project"}, "ground_state": {"method": "r²SCAN", "program": "dft", "energy_above_hull_meV_per_atom": 0, "magnetic_order": "none"}, "notes_on_the_results": {"notes": ["The free electrons' plasma energy is 3.81 eV (2.4 along a, 5.0 along b and 3.6 along c). The plasmon is given for light polarised along b, where the crystal conducts best. That polarisation's ε₁ first rises through zero at 4.02 eV, but with an ε₂ of 4.4 that is too damped to count as a plasmon. With such a loss a zero counts only if its width is under a fifth of its energy, and this one's is 1.27 eV. The lowest zero that is sharp, or has little loss, is the plasmon at 11.66 eV.", "For light polarised along b, the ε₂ of the transitions between bands is already over 1 at 0.3 eV, the lowest energy that is looked at, so no onset is given. A clear window, in which it stays under 1 just above the plasmon, is looked for only where the plasmon lies under 5 eV.", "At 633 nm, by axis, ε is −2.5 + 17i along a, −13 + 11i along b and −4.0 + 13i along c. Depending on the polarisation, it reflects 54% along a, 72% along b and 54% along c, a contrast of 18 points.", "The absorption of a small sphere of it in water has no strong, clear peak between 0.5 and 5 eV, but rises to 83 μm² per μm³ by 5 eV. The sphere's plasmon needs ε₁ near −3.5 and a small ε₂.", "From 3.50 eV to 4.92 eV, ε₁ is negative for one polarisation and positive for another, and that is the widest of several such stretches. But to count as hyperbolic it has to be larger in size than ε₂ in both, and no such range is 0.05 eV wide. Within that stretch it comes nearest at 4.40 eV, where ε is 1.3 + 5.7i along a, −0.48 + 5.7i along b and −1.6 + 5.2i along c."]}, "run_times": {"this_property": ["r²SCAN single point with independent-particle optics (12 atoms, 240 k-points, 112 empty bands): 26 min on 4 vCPUs (AMD EPYC)."]}}